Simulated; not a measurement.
{"formula": "BaRh2BiSb", "space_group": "P2_1/m", "property": "Mössbauer parameters", "of": {"nucleus": "121Sb"}, "method": {"name": "r²SCAN", "program": "dft", "known_error": "In our tests its isomer shifts missed 16 measured ones by 0.5 mm/s on average, and its quadrupole couplings missed 83 measured ones of various elements, three of them Sb's, by 10% in the median."}, "notes": ["The parameters are for atoms at rest. Velocities are for the γ ray of 37.13 keV. The coupling is eQVzz, for the ground level's tabulated quadrupole moment Q of −543 mb (Stone, IAEA, INDC(NDS)-0833, 2021).", "The isomer shift is against InSb, from the density at the nucleus by a straight line that is fitted to the measured shifts of 16 sites. In our tests that line put InSb itself at +0.47 mm/s, and not at zero. How well it ranks similar crystals hasn't been tested.", "Spin–orbit coupling is left out, which can move the gradients at and beside Bi and Sb. In our tests it moved some heavy elements' by next to nothing, and Bi's in Bi₂Se₃ by over half."], "values": {"sites": {"Sb": {"isomer_shift_mm_per_s": 1.51, "quadrupole_coupling_mm_per_s": -3.43, "Vzz_1e21_V_per_m2": 7.83, "asymmetry": 0.7, "Vzz_axis": "towards a neighbouring Rh"}}}, "structure": {"cell": {"a": 4.81, "b": 4.762, "c": 10.533, "beta": 91.28}, "sites": [["Ba", "2e", 0.2435, 0.25, 0.2423], ["Rh", "2e", 0.2596, 0.25, 0.6349], ["Rh", "2e", 0.796, 0.25, 0.0042], ["Bi", "2e", 0.7522, 0.25, 0.5004], ["Sb", "2e", 0.277, 0.25, 0.8869]], "relaxed_in": "r²SCAN", "starting_structure": "a calculated one from the Open Quantum Materials Database"}, "ground_state": {"method": "r²SCAN", "program": "dft", "energy_above_hull_meV_per_atom": 26, "magnetic_order": "none"}, "notes_on_the_results": {"notes": ["By Löwdin's projections, Sb's valence shell holds 1.50 s and 3.34 p electrons, of which the p orbital along the axis of Vzz holds 1.08 electrons, and the two across it 1.13 each on average. These counts move charge from anions to cations, so they compare only between sites with like neighbours, and to about 0.03 electron. In our tests an imbalance of under 0.2 electron followed the gradient poorly. In a few test crystals an s electron was worth about −19 mm/s of shift, and a p electron +1."]}, "run_times": {"this_property": ["r²SCAN single point with electric field gradients, 2 runs (10 atoms): 24 s (756 k-points) and 47 s (1,690 k-points) on 16 vCPUs (AMD EPYC).", "r²SCAN single point (10 atoms, 360 k-points): 20 s on 16 vCPUs (AMD EPYC).", "Together these used 24 vCPU-minutes."]}}